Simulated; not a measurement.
{"formula": "SrRuO3", "space_group": "I4/mcm", "property": "core-level shift in X-ray photoemission", "of": {"line": "Ru 3d", "reference": "ruthenium, in space group 194"}, "method": {"name": "r²SCAN without spin–orbit coupling, with a core electron lifted to the Fermi level on one atom in a supercell of 40 atoms, and the valence electrons relaxed (ΔSCF). Our own script subtracts the reference crystal's result", "program": "VASP 6.6.1", "known_error": "Our only tests on magnets were ten lines of Fe, Co, Ni, NiO, Co₃Sn₂S₂, CuBi₂O₄ and VN (to which r²SCAN gives moments), of which divalent Cu's lay 1.5 eV below the measured one, and the others from 0.7 below to 0.4 above, while in ionic oxides without moments most lines were about 1 eV too high."}, "notes": ["A positive shift is a higher binding energy than the reference's. The initial-state part is from the level's depth in the ground state, and the screening part is positive where the hole is screened less well than in the reference. Satellites, vibrations and surfaces are left out.", "The level's depth is from the crystal's own cell, and the screening part from two runs of the supercell with the same settings, with the hole and without. There the hole's atom is a species of its own, and the others may have softer PAW files.", "The reference was calculated at its measured structure.", "The remaining notes are on the crystal's structure and ground state.", "A real form can lie above another if it is made at high pressure or temperature. DFT can also misrank two forms, as r²SCAN puts rutile above anatase, and hcp Co above bcc.", "Without a U, r²SCAN can turn an insulating oxide or halide with moments into a metal.", "r²SCAN can give a metal moments that are too large, or that the real one lacks, and can choose the wrong order."], "caution": "Some of these results are doubtful; see the notes after them.", "values": {"binding_energy_from_the_fermi_level_eV": 281.01, "binding_energy_shift_eV": 1.01, "initial_state_part_eV": 1.4, "screening_part_eV": -0.39, "counted_from": "the Fermi level", "reference_counted_from": "the Fermi level"}, "structure": {"cell": {"a": 5.519, "c": 7.965}, "sites": [["Sr", "4b", 0, 0.5, 0.25], ["Ru", "4c", 0, 0, 0], ["O", "4a", 0, 0, 0.25], ["O", "8h", 0.2059, 0.7059, 0]], "relaxed_in": "r²SCAN", "starting_structure": "a calculated one from the Materials Project"}, "ground_state": {"method": "r²SCAN", "program": "our DFT code", "energy_above_hull_meV_per_atom": 6, "magnetic_order": "ferromagnetic"}, "notes_on_the_results": {"notes": ["The spins were started in the crystal's ferromagnetic order. The reference, ruthenium, is calculated with no moments allowed, so any shift includes what the moments themselves do. The calculated moment on Ru, if it is real, would split the line into a multiplet. That is left out, since the level is averaged over both spins, so a spectrum's tallest peak may lie elsewhere. The hole changes its atom's valence moment from 1.1 to 0.3 μB. A real line then has satellites, and this is the energy of its best screened part.", "A magnetic oxide or halide that has no gap here may be a false metal, whose orbitals can rearrange throughout the supercell once the hole lowers the symmetry, and so make the hole too cheap. A cell of 10 atoms gives the same cost within 0.2 eV, which shows no sign of such a rearrangement. It doesn't tell whether the real crystal has a gap.", "The remaining notes are on the crystal's structure and ground state.", "The crystal lies 6 meV per atom above another structure of this formula, one from the Materials Project in space group Pnma.", "The Ru ions lie on a symmetry axis and, by a rough count from the net moment, may have their d level partly filled, and no run started from a Jahn–Teller distortion that alternates from ion to ion. So r²SCAN could have missed a gap that needs such a distortion, or an order of the orbitals or charges.", "The ground state leaves out spin–orbit coupling, which is strong on Ru, and can change or remove the moments, and with them the order and any gap."]}, "run_times": {"this_property": ["VASP, r²SCAN ground state with its core levels, 2 runs: 35 s (2 atoms, 9,216 k-points) and 75 s (10 atoms, 9×9×9 k-mesh, spin-polarised) on 16 vCPUs (AMD EPYC).", "VASP, r²SCAN ΔSCF core-level binding energy from a ground state and a core-hole run, 3 runs: from 2.5 min (10 atoms, 200 k-points, spin-polarised) to 12 min (40 atoms, 48 k-points, spin-polarised) on 16 vCPUs (AMD EPYC), summing to 22 min.", "Together these used 6.4 vCPU-hours.", "Its runs, timed or not, include those on its reference."]}}